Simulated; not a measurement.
{"formula": "NiRhIrO6", "space_group": "P-31c", "property": "relaxed structure and formation energy", "method": {"name": "r²SCAN+U (U = 2.4 eV on Ni)", "program": "our DFT code", "known_error": "On oxides and halides with a U in our tests, it missed measured formation enthalpies by 0.03 eV per atom and volumes by 1% on average. Its competing phases and elements may have used any of our builds. Put on one zero, their energies agreed within 0.13 meV per atom in nine of ten, but about one magnetic run in fifty ended in another state."}, "notes": ["A learned potential took the relaxation's first steps, and DFT finished it. No distortion of lower symmetry was looked for, except any that an order of spins or orbitals brings, so the crystal may be unstable against one.", "The values with spin–orbit coupling rest on a further run, with no atom moved and the spins started along c. All the others leave it out. In our tests on six compounds, our DFT code and VASP differed by 0.01 eV per atom on average in the coupling's effect on the formation energy.", "The hull is built from a list of measured and predicted phases of these elements, in the same method. Most of those were relaxed by a learned potential and then loosely by DFT, which in a few left the potential's cell as it was.", "The energies of the metals with a U, and of O₂, F₂ and Cl₂, each have a shift that is fitted to measured formation enthalpies.", "The states at the Fermi level are averaged over about 0.1 eV.", "The formation energy is relative to Ni's fitted energy, fcc Rh, fcc Ir and O₂'s fitted energy.", "Our list of phases has no other structure of this formula, so none was compared.", "The magnetic orders were compared without spin–orbit coupling, which is strong on Rh and Ir, and can change which is lowest.", "r²SCAN+U can choose the wrong magnetic order, or give one to a crystal that really has none."], "caution": "Some of these results are doubtful; see the notes after them.", "values": {"formation_energy_eV_per_atom": -0.906, "energy_above_hull_meV_per_atom": 114, "band_gap_eV": 0.0, "states_at_fermi_level_per_eV_per_atom": 0.41, "unenhanced_sommerfeld_coefficient_mJ_per_K2_per_mol_of_atoms": 0.97, "density_g_per_cm3": 7.88, "volume_Å3_per_atom": 10.53, "magnetic_order": "ferrimagnetic", "kind_of_order_is_decided_in_this_method": true, "net_moment_μB_per_formula_unit": 2.0, "formation_energy_with_spin_orbit_eV_per_atom": -0.918, "band_gap_with_spin_orbit_eV": 0.0, "states_at_fermi_level_with_spin_orbit_per_eV_per_atom": 0.44, "dimensions_of_bonding": 3, "is_polar": false, "nearest_neighbours_Å": {"Ir–O": 1.94, "Rh–O": 1.97, "Ni–O": 2.07}, "neighbours": {"Ni": "6 O at 2.07 Å [NiO₆ octahedron, angles 85 to 95°]", "Rh": "6 O at 1.97 Å [RhO₆ octahedron, angles 83 to 94°]", "Ir": "6 O at 1.94 Å [IrO₆ octahedron, angles 84 to 94°]", "O": "1 Ir at 1.94 Å, 1 Rh at 1.97 Å and 1 Ni at 2.07 Å"}, "shortest_distances_of_other_pairs_Å": {"Rh–Ir": 2.92, "Ni–Rh": 3.62, "Ni–Ir": 3.62}, "lowest_mixture_of_other_formulas": [{"formula": "NiIrO4", "space_group": "Cmmm", "share_of_atoms": 0.667, "formation_energy_eV_per_atom": -1.003, "structure_is_from": "OQMD"}, {"formula": "RhO2", "space_group": "P4_2/mnm", "share_of_atoms": 0.333, "formation_energy_eV_per_atom": -1.055, "structure_is_from": "the Materials Project"}], "energy_above_that_mixture_meV_per_atom": 114}, "structure": {"cell": {"a": 5.057, "c": 8.558}, "sites": [["Ni", "2b", 0, 0, 0], ["Rh", "2c", "1/3", "2/3", 0.25], ["Ir", "2d", "2/3", "1/3", 0.25], ["O", "12i", 0.004, 0.3502, 0.6273]], "relaxed_in": "r²SCAN+U (U = 2.4 eV on Ni)", "before_relaxation": {"source": "a calculated one from the Alexandria database", "space_group": "P-31c", "cell": {"a": 5.075, "c": 8.806}, "sites": [["Ni", "2b", 0, 0, 0], ["Rh", "2c", "1/3", "2/3", 0.25], ["Ir", "2d", "2/3", "1/3", 0.25], ["O", "12i", 0.0063, 0.3524, 0.6265]]}}, "notes_on_the_results": {"notes": ["Through its 6 O, Ni shares corners with 6 Rh and 6 Ir. Through its 6 O, Rh shares edges with 3 Ir, and corners with 6 Ni. Through its 6 O, Ir shares edges with 3 Rh, and corners with 6 Ni.", "The Ni, Rh and Ir ions lie on a symmetry axis and, by a rough count from the net moment, may have their d level partly filled, and no run started from a Jahn–Teller distortion that alternates from ion to ion. So r²SCAN+U could have missed a gap that needs such a distortion, or an order of the orbitals or charges.", "Occupations of the d shells' natural orbitals, out of 1 for each spin, with U = 2.4 eV on Ni: Ni, majority 0.99 × 3, 0.97 × 2 and minority 1.00, 0.99 × 2, 0.15 × 2.", "The electrons with a U may settle in several states, and this is the lowest that a search found in this cell.", "The crystal comes out as a metal with its U, which suits insulators: a U favours moments, and an order of charges or orbitals that would open a gap can be missed."]}, "run_times": {"relaxation_and_ground_state": ["The learned potential PET-OMat, first guess at the structure, which DFT may not use (18 atoms): 14 s on 4 vCPUs (AMD EPYC).", "Our DFT code, r²SCAN+U single point, 8 runs (18 atoms): from 14 s (48 k-points, spin-polarised, light settings) to 31 s (144 k-points, spin-polarised, light settings) on 4 vCPUs, summing to 3.0 min.", "Our DFT code, r²SCAN+U single point, 7 runs (spin-polarised): from 9 s (36 atoms, 72 k-points, light settings) to 2.4 min (36 atoms, 300 k-points) on 16 vCPUs, summing to 4.1 min.", "Our DFT code, r²SCAN+U search for the lowest filling of the orbitals, 2 runs (18 atoms, 18 k-points, spin-polarised, light settings): 1.9 to 9.5 min each on 4 vCPUs (Intel Xeon).", "Our DFT code, r²SCAN+U relaxation, 4 runs (spin-polarised): from 22 s (18 atoms, 320 k-points, 6 steps) to 54 s (36 atoms, 90 k-points, 7 steps) on 16 vCPUs, summing to 2.4 min.", "Our DFT code, r²SCAN+U single point, 7 runs (18 atoms, 144 k-points, spin-polarised, light settings): 79 s to 10 min each on 4 vCPUs, summing to 26 min.", "Our DFT code, r²SCAN+U single point, 7 runs (spin-polarised, light settings): from 39 s (18 atoms, 144 k-points) to 7.3 min (36 atoms, 72 k-points) on 16 vCPUs, summing to 15 min.", "Our DFT code, r²SCAN+U single point with band energies, 2 runs (18 atoms, 600 k-points, spin-polarised): 20 s (bands at 6 k-points) and 48 s (bands at 151 k-points) on 16 vCPUs (Intel Xeon).", "Our DFT code, r²SCAN+U single point with density of states (18 atoms, 144 k-points, 1,152-point k-mesh for the density of states, spin-polarised): 9 s on 16 vCPUs (AMD EPYC).", "Our DFT code, r²SCAN+U+SOC single point with density of states (18 atoms, 144 k-points, 1,152-point k-mesh for the density of states): 29 s on 16 vCPUs (AMD EPYC).", "Together these used 9.0 vCPU-hours."]}}